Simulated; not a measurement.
{"formula": "K2NiCr2Se6", "space_group": "C2/m", "property": "relaxed structure and formation energy", "method": {"name": "r²SCAN", "program": "dft", "known_error": "On compounds other than oxides and halides in our tests, it missed measured formation enthalpies by 0.06 eV per atom and volumes by 1.6% on average. Its competing phases and elements may have used any of our builds. Put on one zero, their energies agreed within 0.13 meV per atom in nine of ten, but about one magnetic run in fifty ended in another state."}, "notes": ["A learned potential took the relaxation's first steps, and DFT finished it. No distortion of lower symmetry was looked for, except any that an order of spins or orbitals brings, so the crystal may be unstable against one.", "The hull is built from a list of measured and predicted phases of these elements, in the same method. Most of those were relaxed by a learned potential and then loosely by DFT, which in a few left the potential's cell as it was.", "In our tests the cohesive energies of 22 transition metals missed by 0.4 eV per atom on average, and a compound carries its elements' errors in proportion.", "A label such as Se1 counts that element's sites, in the structure's order.", "Our list of phases has no other structure of this formula, so none was compared.", "Its gap is called direct or indirect in the zone of the magnetic cell, which is twice as large as the crystal's primitive cell and folds its bands.", "r²SCAN can choose the wrong magnetic order, or give one to a crystal that really has none."], "caution": "Some of these results are doubtful; see the notes after them.", "values": {"formation_energy_eV_per_atom": -0.884, "energy_above_hull_meV_per_atom": 25, "cohesive_energy_eV_per_atom": 3.47, "band_gap_eV": 0.49, "gap_is_direct": false, "least_direct_gap_eV": 0.54, "density_g_per_cm3": 4.43, "volume_Å3_per_atom": 24.38, "magnetic_order": "antiferromagnetic", "kind_of_order_is_decided_in_this_method": true, "net_moment_μB_per_formula_unit": 0.0, "dimensions_of_bonding": 3, "is_polar": false, "nearest_neighbours_Å": {"Ni–Se": 2.43, "Cr–Se": 2.53, "K–Se": 3.25}, "neighbours": {"K": "6 Se (2 at 3.25, 2 at 3.28 and 2 at 3.30 Å)", "Ni": "6 Se (4 at 2.43 and 2 at 2.44 Å) [NiSe₆ octahedron, angles 87 to 93°]", "Cr": "6 Se (2 at 2.53, 2 at 2.54 and 2 at 2.55 Å) [CrSe₆ octahedron, angles 82 to 96°]", "Se1": "1 Ni at 2.44 Å, 2 Cr at 2.55 Å and 2 K at 3.25 Å", "Se2": "1 Ni at 2.43 Å, 2 Cr at 2.53 and 2.54 Å and 2 K at 3.28 and 3.30 Å"}, "shortest_distances_of_other_pairs_Å": {"K–K": 3.63, "Cr–Cr": 3.65, "Ni–Cr": 3.67}, "lowest_mixture_of_other_formulas": [{"formula": "KCrSe2", "space_group": "R-3m", "share_of_atoms": 0.727, "formation_energy_eV_per_atom": -1.127, "structure_is_by_analogy": true}, {"formula": "NiSe2", "space_group": "Pa-3", "share_of_atoms": 0.273, "formation_energy_eV_per_atom": -0.325, "structure_is_from": "the Materials Project"}], "energy_above_that_mixture_meV_per_atom": 25}, "structure": {"cell": {"a": 6.388, "b": 10.992, "c": 7.941, "beta": 105.84}, "sites": [["K", "4g", 0, 0.1714, 0], ["Ni", "2c", 0, 0, 0.5], ["Cr", "4h", 0, 0.3338, 0.5], ["Se", "4i", 0.2596, 0, 0.3238], ["Se", "8j", 0.2202, 0.1596, 0.6728]], "relaxed_in": "r²SCAN", "before_relaxation": {"source": "a calculated one from the Alexandria database", "space_group": "C2/m", "cell": {"a": 6.436, "b": 11.125, "c": 7.966, "beta": 106.01}, "sites": [["K", "4g", 0, 0.1692, 0], ["Ni", "2c", 0, 0, 0.5], ["Cr", "4h", 0, 0.3321, 0.5], ["Se", "4i", 0.2643, 0, 0.3286], ["Se", "8j", 0.2206, 0.1598, 0.6713]]}}, "notes_on_the_results": {"notes": ["Through its 6 Se, Ni shares edges with 6 Cr. Through its 6 Se, Cr shares edges with 3 Ni and 3 Cr. That count leaves out K.", "The formation energy is relative to bcc K, ferromagnetic fcc Ni, antiferromagnetic bcc Cr and trigonal Se.", "Without a U, the gap in r²SCAN of a compound with moments on an open d shell can be several times too narrow."]}, "run_times": {"relaxation_and_ground_state": ["The learned potential PET-OMat, first guess at the structure, which DFT may not use (11 atoms): 9 s on 4 vCPUs (Intel Xeon).", "r²SCAN single point, 7 runs (11 atoms): from 20 s (81 k-points, light settings) to 40 s (84 k-points, spin-polarised, light settings) on 4 vCPUs (Intel Xeon), summing to 3.9 min.", "r²SCAN single point, 12 runs (spin-polarised): from 13 s (22 atoms, 40 k-points, light settings) to 50 s (22 atoms, 80 k-points) on 16 vCPUs (Intel Xeon), summing to 4.6 min.", "r²SCAN relaxation, 2 runs (spin-polarised, 5 steps): 17 s (11 atoms, 81 k-points) and 56 s (22 atoms, 40 k-points) on 16 vCPUs (Intel Xeon).", "r²SCAN single point with band energies, 3 runs (22 atoms, 80 k-points, spin-polarised): from 47 s (bands at 22 k-points) to 1.8 min (bands at 94 k-points) on 16 vCPUs (Intel Xeon), summing to 3.5 min.", "Together these used 2.8 vCPU-hours."]}}